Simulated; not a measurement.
{"formula": "Pd5Pt4Ga4", "space_group": "I4/m", "property": "plasma frequency and Fermi velocity", "method": {"name": "r²SCAN", "program": "The DFT code and BoltzTraP2 26.3.1", "known_error": "In our tests on 28 metals, its plasma frequencies missed the measured ones by 13% in the median and were mostly too high, most of all in the magnets Fe and FeSn, at 1.7 and 2.6 times the measured."}, "notes": ["BoltzTraP2 interpolated the bands from 3082 irreducible k-points. The sums over the Fermi surface are at 300 K, without spin–orbit coupling. The plasma frequency is Drude's, unscreened. All electrons are taken to have one mean free path λ, which isn't calculated. Correlations that make electrons heavier are left out."], "values": {"plasma_frequency_eV": 4.44, "rms_fermi_velocity_1e5_m_per_s": 5.56, "resistivity_times_mean_free_path_1e-16_ohm_m2": 15.4, "lowest_plasma_frequency_eV": 4.38, "highest_plasma_frequency_eV": 4.55, "resistivity_times_mean_free_path_along_best_axis_1e-16_ohm_m2": 13.6, "resistivity_times_mean_free_path_along_worst_axis_1e-16_ohm_m2": 16.4}, "structure": {"cell": {"a": 9.755, "c": 4.046}, "sites": [["Pd", "2a", 0, 0, 0], ["Pd", "8h", 0.3164, 0.4001, 0], ["Pt", "8h", 0.1061, 0.6055, 0], ["Ga", "8h", 0.1058, 0.238, 0]], "relaxed_in": "r²SCAN", "starting_structure": "a calculated one from the Alexandria database"}, "ground_state": {"method": "r²SCAN", "program": "dft", "energy_above_hull_meV_per_atom": 33, "magnetic_order": "none"}, "notes_on_the_results": {"notes": ["The plasma frequency is 4.38 eV in the ab plane and 4.55 along c, with a root mean square of 4.44. On their own k-mesh, these sums have 0.36 states per eV and atom at the Fermi level.", "The resistivity times λ is 16.4 × 10⁻¹⁶ Ω m² in the ab plane and 13.6 along c, with a harmonic mean of 15.4."]}, "run_times": {"this_property": ["r²SCAN single point with band energies, 13 runs (13 atoms, 320 k-points): from 15 s (bands at 56 k-points) to 38 s (bands at 320 k-points) on 16 vCPUs (AMD EPYC), summing to 6.2 min.", "BoltzTraP2, band interpolation and Boltzmann transport, 5 runs (13 atoms, 5 bands): from 5 s (56 irreducible k-points) to 64 s (3,082 irreducible k-points) on 4 vCPUs (AMD EPYC), summing to 91 s.", "Together these used 1.7 vCPU-hours."]}}